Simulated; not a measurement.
{"formula": "AgBS2", "space_group": "I-42d", "property": "surface energy and band edges", "of": {"face": "(1 0 2)", "termination": "S, with Ag2B2S2 at 0.30 Å beneath it as cut"}, "method": {"name": "r²SCAN on a slab, with HSE06 for the band edges that are marked so", "program": "dft", "known_error": "In our tests on ten faces, ionisation energies were on average 0.4 eV off in HSE06 and 0.8 in r²SCAN, and up to 1.1 and 1.7 too low (MgO), and seven faces' affinities 0.3 and 0.4 eV off on average, and up to 0.9 and 1.2; the surface energy is untested."}, "notes": ["The band edges are the crystal's own, and leave out the face's states in the gap.", "The cut breaks 5.2 Ag–S (2.55 Å) and 5.2 B–S (1.95 Å) bonds per nm², for the two new faces together.", "The slab is bare and stoichiometric. A learned potential (PET-OMat) chose its cut and starting positions, from which r²SCAN relaxed it, with its middle held. A reconstruction may have been missed.", "The remaining notes are on the crystal's structure and ground state.", "r²SCAN puts Cu's and Ag's filled d levels too high, so such a compound's gap is typically 0.6 to 1.1 eV too narrow, and can close."], "values": {"surface_energy_J_per_m2": 0.3, "ionisation_energy_eV": 5.8, "electron_affinity_eV": 3.45, "ionisation_energy_hse06_eV": 6.26, "electron_affinity_hse06_eV": 3.25, "gap_at_face_eV": 1.5, "filled_surface_states_above_valence_top_eV": 0.18, "empty_surface_states_below_conduction_bottom_eV": 0.67, "tensile_surface_stress_averaged_over_directions_N_per_m": 0.8, "outer_atoms_move_out_from_slab_middle_A": {"S": 0.26}}, "structure": {"cell": {"a": 5.499, "c": 8.539}, "sites": [["Ag", "4a", 0, 0, 0], ["B", "4b", 0, 0, 0.5], ["S", "8d", 0.3397, 0.25, 0.125]], "relaxed_in": "r²SCAN", "starting_structure": "a calculated one from the Alexandria database", "slab": {"atoms": 80, "thickness_A": 16.9, "surface_cell": {"a": 5.5, "b": 13.92, "gamma": 90.0}}}, "ground_state": {"method": "r²SCAN", "program": "dft", "energy_above_hull_meV_per_atom": 44, "magnetic_order": "none"}, "notes_on_the_results": {"notes": ["The remaining notes are on the crystal's structure and ground state.", "The crystal lies 44 meV per atom above another structure of this formula, one built by analogy with a form of NaBS₂, in space group R3c."]}, "run_times": {"this_property": ["The learned potential PET-OMat, first guess at the structure, which DFT may not use (8 atoms): 7 s on 4 vCPUs (AMD EPYC).", "The learned potential PET-OMat, screening and relaxations of candidate slabs, 3 runs (at most 128 atoms): from 2.1 min (1 face) to 5.8 min (14 faces) on 16 vCPUs (AMD EPYC), summing to 10 min.", "r²SCAN relaxation in a fixed cell (24 atoms, 9 k-points, cell with vacuum, 6 steps): 44 s on 4 vCPUs (Intel Xeon 6975P-C).", "r²SCAN relaxation in a fixed cell, 2 runs (cell with vacuum, 6 steps): 26 s (56 atoms, 6 k-points) and 42 s (80 atoms, 4 k-points) on 16 vCPUs (AMD EPYC).", "r²SCAN single point, 5 runs: from 7 s (8 atoms, 120 k-points) to 66 s (56 atoms, 8 k-points, cell with vacuum) on 4 vCPUs, summing to 2.4 min.", "r²SCAN single point (80 atoms, 6 k-points, cell with vacuum): 4 s on one H100 GPU.", "r²SCAN relaxation in a fixed cell, 5 runs (cell with vacuum): from 20 s (40 atoms, 9 k-points, 6 steps) to 86 s (112 atoms, 4 k-points, 7 steps) on 16 vCPUs (AMD EPYC), summing to 3.7 min.", "r²SCAN single point, 11 runs: from 10 s (40 atoms, 6 k-points, cell with vacuum) to 4.5 min (112 atoms, 30 k-points, cell with vacuum) on 16 vCPUs (AMD EPYC), summing to 9.8 min.", "r²SCAN single point, 3 runs: from 12 s (8 atoms, 120 k-points) to 30 s (56 atoms, 3 k-points, cell with vacuum) on 4 vCPUs (AMD EPYC), summing to 62 s.", "r²SCAN single point with band energies, 4 runs (cell with vacuum): from 47 s (56 atoms, 12 k-points, bands at 22 k-points) to 2.4 min (112 atoms, 6 k-points, bands at 14 k-points) on 16 vCPUs (AMD EPYC), summing to 6.0 min.", "r²SCAN single point with band energies (8 atoms, 75 k-points, bands at 1 k-point): 6 s on 4 vCPUs (AMD EPYC).", "HSE06 single point with band energies (8 atoms, 75 k-points, bands at 3 k-points): 12 s on 16 vCPUs (AMD EPYC).", "HSE06 single point, 4 runs (cell with vacuum): from 37 s (24 atoms, 9 k-points) to 2.6 min (80 atoms, 4 k-points) on 16 vCPUs (AMD EPYC), summing to 5.8 min.", "Together these used 10 vCPU-hours and 4 s of an H100.", "These runs were for 4 cuts of its faces together."]}}